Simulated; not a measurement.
{"formula": "CsAu3Te2", "space_group": "P-3m1", "property": "spin–orbit splittings at the band edges", "method": {"name": "r²SCAN with spin–orbit coupling", "program": "dft", "known_error": "In our tests on 11 semiconductors with no atom heavier than tellurium, r²SCAN's split-off energies were typically 5% under the measured ones (in Carrier and Wei, arXiv:cond-mat/0403409), while its gaps are usually too narrow, and its spin splittings have had only one test against measurement (Sakano et al., arXiv:1205.3005)."}, "notes": ["The bands, and so the gap, were made self-consistent with spin–orbit coupling, with no atom moved.", "The crystal has an inversion, which with time reversal keeps every level twofold, so no band's spins are split.", "The remaining notes are on the crystal's structure and ground state.", "The gap in r²SCAN+rVV10 is typically 20 to 30% too narrow, by our tests.", "With spin–orbit coupling a gap in r²SCAN+rVV10 is usually too narrow, so it needn't be nearer the real one than the gap without."], "values": {"r²SCAN_gap_without_the_coupling_eV": 2.08, "r²SCAN_gap_with_the_coupling_eV": 1.89, "valence_top_at": "A", "conduction_bottom_at": "M", "valence_spin_splitting_meV": 0, "valence_spin_splitting_coefficient_α_eV_Å": 0, "conduction_spin_splitting_meV": 0, "conduction_spin_splitting_coefficient_α_eV_Å": 0}, "structure": {"cell": {"a": 6.63, "c": 5.242}, "sites": [["Cs", "1a", 0, 0, 0], ["Au", "3f", 0.5, 0, 0.5], ["Te", "2d", "1/3", "2/3", 0.1629]], "relaxed_in": "r²SCAN+rVV10", "starting_structure": "a calculated one from the Alexandria database"}, "ground_state": {"method": "r²SCAN+rVV10", "program": "dft", "energy_above_hull_meV_per_atom": 42, "magnetic_order": "none"}, "notes_on_the_results": {"notes": ["Without the coupling, neither edge is a threefold level that lies clear of the other bands, so no split-off energy is given."]}, "run_times": {"this_property": ["r²SCAN single point, 2 runs (6 atoms): 7 s (60 k-points) and 15 s (243 k-points) on 4 vCPUs (Intel Xeon).", "r²SCAN single point with band energies, 4 runs (6 atoms, 60 k-points): from 11 s (bands at 29 k-points) to 12 s (bands at 53 k-points) on 4 vCPUs (Intel Xeon), summing to 45 s.", "r²SCAN+SOC single point with band energies (6 atoms, 60 k-points, with a search for the band edges over many further k-points): 4 s on 16 vCPUs (AMD EPYC).", "Together these used 5.5 vCPU-minutes."]}}